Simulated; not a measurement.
{"formula": "NaBaRhH6", "space_group": "F-43m", "property": "band gap under pressure", "method": {"name": "r²SCAN, from cells of slightly less and more volume with the shape and atoms relaxed, at 0 K", "program": "dft", "known_error": "In our tests of r²SCAN on nine mostly stiff crystals without moments, the gap's dE/d ln V was on average 1.0 eV from the measured one and its dE/dP 7 meV per GPa, though a soft crystal's error per GPa can be many times that."}, "notes": ["The remaining notes are on the crystal's structure and ground state.", "The gap in r²SCAN is typically 20 to 30% too narrow, by our tests."], "caution": "Some of these results are doubtful; see the notes after them.", "values": {"gap_slope_with_pressure_meV_per_GPa": -1.7, "gap_slope_with_log_volume_eV": 0.06, "least_direct_gap_slope_with_log_volume_eV": -0.16, "hydrostatic_bulk_modulus_GPa": 34.8}, "structure": {"cell": {"a": 7.775}, "sites": [["Na", "4a", 0, 0, 0], ["Ba", "4b", 0.5, 0.5, 0.5], ["Rh", "4c", 0.25, 0.25, 0.25], ["H", "24g", 0.0364, 0.25, 0.25]], "relaxed_in": "r²SCAN", "starting_structure": "a calculated one, made by putting other elements into a structure from the Materials Project or the Crystallography Open Database and relaxing it with the learned potential PET-OMat"}, "ground_state": {"method": "r²SCAN", "program": "dft", "energy_above_hull_meV_per_atom": 0, "band_gap_eV": 3.37, "magnetic_order": "none"}, "notes_on_the_results": {"notes": ["With 2% less and more volume (steps of 0.02 in ln V), and the shape and atoms relaxed, the pressure changes by +0.73 and −0.67 GPa, which is a bulk modulus of 34.8 GPa.", "The r²SCAN gap changes by −2 meV when squeezed and by 0 meV when stretched, so dE/d ln V is 0.06 eV and dE/dP is −1.7 meV per GPa. The two sides differ, so that slope is rough.", "The least direct gap changes by +2 meV when squeezed and by −5 meV when stretched, so its dE/d ln V is −0.16 eV and its dE/dP is 4.7 meV per GPa. The two sides differ, so that slope is rough.", "A slope of under 1 eV in the volume is within the method's error, so even its sign is unsure."]}, "run_times": {"this_property": ["r²SCAN relaxation in a fixed cell, 3 runs (9 atoms, 7×7×7 k-mesh): from 9 s (2 steps) to 11 s (3 steps) on 4 vCPUs (Intel Xeon), summing to 31 s.", "r²SCAN single point with band energies, 3 runs (9 atoms): from 8 s (5×5×5 k-mesh, bands at 22 k-points) to 8 s (4×4×4 k-mesh, bands at 21 k-points) on 4 vCPUs (Intel Xeon), summing to 24 s.", "Together these used 3.7 vCPU-minutes."]}}